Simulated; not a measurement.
{"formula": "Y2MgRh4Sn3", "space_group": "P-4m2", "property": "electric field gradients and quadrupole couplings", "method": {"name": "r²SCAN", "program": "dft", "known_error": "In our tests on 74 crystals, 83 quadrupole couplings of various elements lay typically 10% from the measured ones, and within 25% four times in five, though small ones can be far off."}, "notes": ["The gradients are for atoms at rest. Vzz is the tensor's principal value of largest size. A coupling is the size of eQVzz/h, for the isotope's tabulated quadrupole moment Q (Stone, IAEA, INDC(NDS)-0833, 2021). A site's number counts its element's sites in the structure's order.", "Spin–orbit coupling is left out, which can move the gradients at and beside Sn. In our tests it moved some heavy elements' by next to nothing, and Bi's in Bi₂Se₃ by over half."], "caution": "Some of these results are doubtful; see the notes after them.", "values": {"sites": {"Y": {"Vzz_1e21_V_per_m2": 3.42, "asymmetry": 0.12}, "Mg": {"Vzz_1e21_V_per_m2": -0.32, "asymmetry": 0.0, "Vzz_axis": "along c", "isotope": "25Mg", "quadrupole_coupling_size_MHz": 1.52, "highest_NQR_line_MHz": 0.456}, "Rh1": {"Vzz_1e21_V_per_m2": 3.37, "asymmetry": 0.0}, "Rh2": {"Vzz_1e21_V_per_m2": 3.66, "asymmetry": 0.0}, "Rh3": {"Vzz_1e21_V_per_m2": 6.38, "asymmetry": 0.12}, "Sn1": {"Vzz_1e21_V_per_m2": -3.84, "asymmetry": 0.0}, "Sn2": {"Vzz_1e21_V_per_m2": -7.17, "asymmetry": 0.09}}}, "structure": {"cell": {"a": 4.245, "c": 11.298}, "sites": [["Y", "2g", 0, 0.5, 0.2491], ["Mg", "1a", 0, 0, 0], ["Rh", "1c", 0.5, 0.5, 0.5], ["Rh", "1d", 0, 0, 0.5], ["Rh", "2g", 0, 0.5, 0.858], ["Sn", "1b", 0.5, 0.5, 0], ["Sn", "2g", 0, 0.5, 0.6307]], "relaxed_in": "r²SCAN", "starting_structure": "a guess, made by putting other elements into a known structure and scaling its cell"}, "ground_state": {"method": "r²SCAN", "program": "dft", "energy_above_hull_meV_per_atom": 128, "magnetic_order": "none"}, "notes_on_the_results": {"notes": ["At Y, Rh1, Rh2, Rh3, Sn1 and Sn2, a coarser mesh of k-points may change the gradient by up to a quarter, or by 0.04 × 10²¹ V/m² where it is small."]}, "run_times": {"this_property": ["r²SCAN single point with electric field gradients, 2 runs (10 atoms): 19 s (968 k-points) and 26 s (1,960 k-points) on 16 vCPUs (AMD EPYC)."]}}